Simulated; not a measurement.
{"formula": "YTaIr2Al", "space_group": "I-4m2", "property": "orbital make-up of the electronic states", "method": {"name": "r²SCAN, with Löwdin's projections of the states", "program": "our DFT code", "known_error": "In our tests on 61 crystals, our DFT code and VASP agreed within 0.05 eV on a centre and 1 point on a share nine times in ten, but another choice of orbitals often changes a share by 10 to 60% of itself, and typically moves a centre by 0.1 eV, or by 0.3 for an early metal's d and 0.7 for a metal's p."}, "notes": ["Our DFT code projects the states on free atoms' orbitals, made orthogonal by Löwdin's method, and our own script averages over energy, so counts and shares are approximate.", "A shell's centre is the mean energy of the middle 80% of its filled states, over all its element's atoms, and its marks are the means around their 10% and 90% points. Its count includes its share of the bonds, so a formally empty shell has one too.", "Energies are from the Fermi level, and states are counted down to −12 eV, or −17 for Y 4d, Ta 5d and Al 3p. A shell may have gaps between its marks, so its centre is a mean and needn't be a level. Weight in a distant band can pull a mark far out, and the centre too.", "Densities of states are of both spins, and are converged to about 5%, except beside narrow peaks and in dips. Those at the Fermi level are averaged over about 0.1 eV, so beside a steep edge they take in its tail.", "The rest of the states lies in shells that aren't named, such as most elements' outer s, or in no orbital, as between the atoms. Most metals' empty p shells aren't projected on, so their neighbours' counts and shares take in part of that weight.", "The d shell of Y is wide enough to take in part of the neighbours' states, so its weight in the filled states and at the Fermi level can be too high.", "These states are calculated without spin–orbit coupling, which would split Ir 5d and Ta 5d."], "structure": {"cell": {"a": 4.11, "c": 11.28}, "sites": [["Y", "2a", 0, 0, 0], ["Ta", "2c", 0, 0.5, 0.25], ["Ir", "4e", 0, 0, 0.3861], ["Al", "2d", 0, 0.5, 0.75]], "relaxed_in": "r²SCAN", "starting_structure": "a calculated one from the Alexandria database"}, "values": {"filled_shells": {"Y 4d": {"electrons_per_atom": 1.9, "centre_eV": -2.68, "lower_mark_eV": -5.5, "upper_mark_eV": -0.2}, "Ta 5d": {"electrons_per_atom": 3.9, "centre_eV": -3.01, "lower_mark_eV": -5.2, "upper_mark_eV": -0.4}, "Ir 5d": {"electrons_per_atom": 8.0, "centre_eV": -3.37, "lower_mark_eV": -4.8, "upper_mark_eV": -1.8}, "Al 3p": {"electrons_per_atom": 2.3, "centre_eV": -3.6, "lower_mark_eV": -6.1, "upper_mark_eV": -0.5}}, "states_at_the_fermi_level_per_eV_per_atom": 1.03, "mean_states_per_eV_per_atom_in_ranges_from_the_fermi_level": {"−1.5 to 0 eV": 0.52, "−0.3 to 0 eV": 0.87, "0 to 0.3 eV": 0.77, "0 to 1.5 eV": 0.54}, "shares_at_the_fermi_level_percent": {"Ta 5d": 28, "Y 4d": 23, "Ir 5d": 21, "Al 3p": 14, "the rest": 14}, "states_at_the_fermi_level_per_eV_per_atom_of_its_element": {"Y 4d": 1.17, "Ta 5d": 1.42, "Ir 5d": 0.55, "Al 3p": 0.72}}, "ground_state": {"method": "r²SCAN", "program": "our DFT code", "energy_above_hull_meV_per_atom": 38, "magnetic_order": "none"}, "notes_on_the_results": {"notes": ["Within 1.5 eV of the Fermi level the density of states, per eV and atom and averaged over about 0.1 eV, is highest (1.03) at −0.05 eV. It stays above half of that from −0.38 to +0.78 eV. Within 1.5 eV of the Fermi level it is lowest (0.33) at +1.05 eV."]}, "run_times": {"this_property": ["Our DFT code, r²SCAN single point with density of states (5 atoms, 9×9×9 k-mesh, 17×17×17 k-mesh for the density of states): 62 s on 4 vCPUs (AMD EPYC)."]}}